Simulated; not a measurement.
{"formula": "CaZrV2O8", "space_group": "I-4m2", "property": "large polarons", "method": {"name": "r²SCAN, by Fröhlich's model and Feynman's solution of it, from the band masses, the Born charges and the vibrations at Γ", "program": "dft", "known_error": "In our tests on six simple semiconductors and halides, the electrons' coupling lay within 20% of the value that follows from measurements in five (listed by Devreese, arXiv:cond-mat/0004497) and was half of it in CuCl (whose measured phonon we took from memory), and holes, edges of d or f bands and compounds of Pb, Bi or Po weren't tested."}, "notes": ["Masses are in electron masses, at the polar phonons' energy from each band edge, and α is the Fröhlich coupling. The model leaves out short-range forces, which can trap a carrier whatever its α.", "Here k is in the reciprocal vectors of the cell that is given.", "The remaining notes are on the crystal's structure and ground state.", "In our tests on thirteen oxides of pentavalent V, the gap in r²SCAN was from 13% narrower than the measured one to 30% wider, and more often wider."], "caution": "Some of these results are doubtful; see the notes after them.", "values": {"electron_frohlich_coupling": 2.36, "electron_polaron_binding_meV": 168, "electron_polaron_mass_m_e": 1.6, "hole_frohlich_coupling": 5.03, "hole_polaron_binding_meV": 374, "hole_polaron_mass_m_e": 19, "mean_longitudinal_polar_phonon_meV": 69}, "structure": {"cell": {"a": 7.011, "c": 6.143}, "sites": [["Ca", "2a", 0, 0, 0], ["Zr", "2c", 0, 0.5, 0.25], ["V", "2b", 0, 0, 0.5], ["V", "2d", 0, 0.5, 0.75], ["O", "8i", 0.1964, 0, 0.6649], ["O", "8i", 0.3219, 0, 0.0612]], "relaxed_in": "r²SCAN", "starting_structure": "a calculated one from the Materials Project"}, "ground_state": {"method": "r²SCAN", "program": "dft", "energy_above_hull_meV_per_atom": 0, "magnetic_order": "none"}, "notes_on_the_results": {"notes": ["ε∞ is 4.39 and ε₀ is 15.5, and 1/ε∞ − 1/ε₀, as a mean over directions, is 0.163. The longitudinal polar modes that screen most lie between 40 and 120 meV.", "Electrons, at Γ: the conductivity mass is 0.99, and α uses ⟨√m⟩² = 0.99. Summed over the polar modes, α is 2.36, and with a mean phonon of 69 meV the length √(ħ/2mω) is 7.5 Å. The polaron is bound by 168 meV, and its mass is 1.6.", "Holes, at a point near k = (0, 0, 0.19): the conductivity mass is 4.4, and α uses ⟨√m⟩² = 4.6. Summed over the polar modes, α is 5.03, and with a mean phonon of 69 meV the length √(ħ/2mω) is 3.5 Å. The polaron is bound by 374 meV, and its mass is 19. So heavy a carrier, with so short a length, may really be a small polaron, which this model doesn't describe."]}, "run_times": {"this_property": ["r²SCAN DFPT Γ-point phonons, permittivity and Born charges with their ground state (12 atoms, 5×5×5 k-mesh, further k-points of its own for the field's response): 1.8 min on 4 vCPUs (Intel Xeon Platinum 8488C).", "r²SCAN single point with band energies, 3 runs (12 atoms, 4×4×4 k-mesh): from 5 s (bands at 1 k-point) to 12 s (bands at 49 k-points) on 4 vCPUs (AMD EPYC), summing to 28 s.", "Together these used 9.1 vCPU-minutes."]}}